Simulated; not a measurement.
{"what": "The passage of one Cl₂ molecule from the gas through monolayer h-BN with a 13-atom hole (the three rings about one B) whose 9 rim atoms each carry one H.", "series": ["Gases through monolayer h-BN with a 13-atom hole (the three rings about one B) whose 9 rim atoms each carry one H (the gas changes)", "Cl₂ through openings in monolayer h-BN (the opening changes)"], "method": "Plane-wave PAW DFT in VASP 6.6.1, with Gaussian smearing of 0.01 eV, and a correction of the energy for the cell's dipole. Structures, and every value that names no other method, are from r²SCAN+rVV10 on Γ alone, at its own lattice constant. Structures, paths and vibrations are on quicker settings (450 eV, coarser grids and softer datasets), and the values under energies are single points at 500 eV. At each minimum and top the next lower total moment was tried too. So was the next higher, if the free guest and the empty sheet have that much, if moments were opposed, or if the gap for turning a spin was under 1.2 eV. Where a low-lying state had two or more unpaired electrons on separate atoms, one start with those opposed was tried as well. The values of HSE06+D3(BJ), rev-vdW-DF2, RPBE+D3(0) are single points at those structures, from r²SCAN+rVV10's lowest spin state and any of another total within 0.4 eV, and not their own minima or saddles. D3 is added by the library dftd3, with no three-body term. The periodic cell is neutral, with one guest, and the sheet free-standing, with no substrate or field. Spin is collinear, with no spin–orbit coupling. Energies are static, with no zero-point or thermal terms, except where they say so.", "search": "The learned potential PET-MAD-S 1.6 proposed the structures. It relaxed the gas from 36 random places and turns within the sheet, each at a fixed height and within 4.0 Å of the defect's middle, and from ten above it. From 0 of the lowest of those in which the gas and the sheet stayed whole, it pulled the gas out to both sides, which gave no whole way through. For its well, r²SCAN+rVV10 also relaxed the gas from just over that middle, in two turns. Minima were relaxed in r²SCAN+rVV10 with every atom free and the cell fixed. No way was tried on which the gas comes out in pieces or changes atoms with the sheet, and reactions weren't searched for, so a lower route or minimum may exist.", "lab_check": "This kind missed four of its five marks against measurements, in r²SCAN+rVV10, one of them only for want of two rates. The barriers out of bilayer silica's cage for Ar, Kr and Xe are 1% under, 11% over and 22% over those that we infer from release temperatures on Ru (Zhong et al., Adv. Funct. Mater. 29, 1806583), so their rise from Ar to Xe is 57% too steep. Ten wells on graphene are 19% deeper in all than values scaled from graphite's, and neon's twice as deep. Three wells' heights are within 4%. Of twelve measured limits on rates through perfect sheets, ten are met, and for two we have no rate. We found no measured barrier for a known vacancy, boundary or hole, so those are unchecked.", "known_errors": "The search can miss a lower path or minimum. Eight random cases were searched again, harder and from another seed: seven gave the same within 2 meV, and one a top 16% higher. In cells 1.8 times as large, three cases on graphene and h-BN had tops and wells within 7%. The other functionals are at the main one's lattice constant, so part of their spread is strain. In graphene and h-BN, RPBE gains about 0.8 eV for each Å by which the sheet's bonds lengthen in all, which can be most of a low barrier, and rev-vdW-DF2 a third of that. On the chalcogenides that turns the relaxations' noise into up to 0.01 eV, or all of helium's well. ", "definitions": "Energies count from the free, relaxed gas and the empty sheet, unless they say otherwise. The path runs from above the sheet to below it. A height is that of the gas's centre of mass over the sheet's middle plane, as that lies about the opening. A well is a minimum in which the gas is whole, and none of its atoms lies within 1.2 times their covalent radii's sum of one of the sheet's. A minimum that fails that test counts as bonded, but for a noble gas's. The energy that is simply called the well's is that of the lowest before the path's first hump, or where the faces are alike, of any deeper one after its last, whose mirror image would come first. One within the opening is any between the first and last humps, and can lie outside the sheet. The contacts are the shortest, and the tightest for the atoms' covalent radii, and needn't be whole shells. An element's widening is the mean move, away from the gas and within the sheet's plane, of its atom that is nearest to the gas and any up to 0.3 Å further. A tilt is the angle of the molecule's axis from the upward normal.", "empty_sheet": {"cell": "B41N42H9", "lattice_constant_A": 2.498, "faces_are_alike": true, "widest_straight_channel_radius_to_the_nuclei_A": 2.93, "buckling_A": 0.76, "cell_moment_muB": 0, "gap_between_the_cells_levels_at_Γ_eV": {"r²SCAN+rVV10": 5.05, "HSE06+D3(BJ)": 5.57}, "about": "This is the lowest form that was found from starts near the plain cut. One whose atoms have hopped to other sites could be lower.", "largest_move_as_the_opening_relaxed_A": 0.74}, "free_gas": {"bonds_A": ["Cl–Cl 1.980"], "moment_muB": 0}, "outcome": "There is no barrier to give, as the learned potential found no way on which the gas came through whole and left the sheet's atoms in their places. DFT didn't test that.", "energies": {"well_over_the_free_gas_eV": {"r²SCAN+rVV10": -0.34, "HSE06+D3(BJ)": -0.33, "rev-vdW-DF2": -0.29, "RPBE+D3(0)": -0.31}}, "agreement": {"well_over_the_free_gas": "The 4 functionals span 0.050 eV (15% of r²SCAN+rVV10's value), and agree on the sign."}, "well": {"height_A": -0.01, "from_the_axis_A": 0.01, "tilt_degrees": 3, "own_bonds_A": ["Cl–Cl 1.983"], "closest_contacts_A": ["Cl to H 3.01", "Cl to H 3.03", "Cl to H 3.04", "Cl to H 3.05", "Cl to H 3.08", "Cl to H 3.08"], "bader_charge_e": 0.01, "largest_move_of_a_sheet_atom_A": 0.08, "cell_moment_muB": 0, "gap_between_the_cells_levels_at_Γ_eV": {"r²SCAN+rVV10": 1.18, "HSE06+D3(BJ)": 2.33}}, "structures": {"about": "Cartesian positions in Å, from r²SCAN+rVV10, of the guest and then of 30 of the sheet's atoms about its way.", "cell": [[14.99, 8.654, 0.0], [-14.99, 8.654, 0.0], [0.0, 0.0, 14.0]], "empty": ["B 3.76 -2.17 0.02", "N 3.79 -0.75 -0.03", "B 5.00 0.00 -0.08", "B -3.77 2.18 -0.01", "N -3.75 3.60 -0.10", "B -2.50 4.33 -0.18", "N -1.25 3.66 -0.31", "B 0.00 4.35 -0.30", "N 1.25 3.67 -0.37", "B 3.78 2.18 -0.23", "B 2.50 4.34 -0.27", "N 3.76 3.61 -0.23", "B -2.51 -4.33 0.29", "B 0.00 -4.37 0.26", "B 2.50 -4.33 0.11", "N 2.54 -2.91 0.09", "B -3.77 -2.17 0.31", "N -2.55 -2.91 0.39", "B -5.00 0.00 0.18", "N -3.80 -0.75 0.32", "N -4.99 1.45 0.08", "H -1.68 -2.41 0.45", "H -2.93 -0.25 0.37", "H -2.74 1.58 -0.01", "H -1.25 2.66 -0.36", "H 1.25 2.66 -0.43", "H 2.75 1.58 -0.31", "H 2.92 -0.24 -0.04", "H 1.67 -2.40 0.10", "H 0.00 -3.17 0.36"], "well": ["Cl 0.00 0.07 0.98", "Cl 0.00 -0.04 -1.00", "B 3.76 -2.17 0.02", "N 3.79 -0.75 -0.02", "B 5.00 0.00 -0.05", "B -3.77 2.18 -0.03", "N -3.75 3.60 -0.10", "B -2.50 4.33 -0.18", "N -1.25 3.66 -0.30", "B 0.00 4.35 -0.29", "N 1.25 3.66 -0.34", "B 3.78 2.18 -0.18", "B 2.50 4.33 -0.24", "N 3.76 3.61 -0.19", "B -2.50 -4.33 0.24", "B 0.00 -4.36 0.21", "B 2.50 -4.33 0.09", "N 2.54 -2.91 0.07", "B -3.76 -2.17 0.26", "N -2.55 -2.91 0.32", "B -5.00 0.00 0.14", "N -3.79 -0.75 0.26", "N -4.99 1.45 0.06", "H -1.68 -2.41 0.37", "H -2.92 -0.25 0.30", "H -2.74 1.58 -0.05", "H -1.25 2.65 -0.35", "H 1.25 2.66 -0.40", "H 2.74 1.58 -0.25", "H 2.91 -0.25 -0.03", "H 1.67 -2.40 0.08", "H 0.00 -3.17 0.29"]}, "run_times": ["r²SCAN+rVV10 relaxations of the perfect sheet's unit in VASP, at eight lattice constants (2 atoms): 412 s on 8 vCPUs (AMD EPYC).", "starting structures, relaxed by the learned potential PET-MAD-S 1.6, 2 runs (92 atoms): 110 to 411 s each on 4 vCPUs (AMD EPYC).", "r²SCAN+rVV10 relaxation in VASP, with any trials of other spin states, 8 runs (92 to 94 atoms): 1,047 to 10,265 s each on 16 vCPUs (AMD EPYC, Intel Xeon).", "r²SCAN+rVV10 relaxation in VASP, with any trials of other spin states (2 atoms): 203 s on 8 vCPUs (Intel Xeon).", "a search for resting places and paths, by the learned potential PET-MAD-S 1.6 (94 atoms): 270 s on 8 vCPUs (Intel Xeon).", "single points in VASP, with any trials of other spin states, by r²SCAN+rVV10, rev-vdW-DF2, RPBE+D3(0), 2 runs (92 to 94 atoms): 786 to 2,329 s each on 16 vCPUs (Intel Xeon).", "single points in VASP, with any trials of other spin states, by r²SCAN+rVV10, HSE06+D3(BJ), 2 runs (92 to 94 atoms): 539 to 1,318 s each on 32 vCPUs (AMD EPYC).", "the guest's vibrations by finite differences, in r²SCAN+rVV10, in VASP (2 atoms): 453 s on 8 vCPUs (AMD EPYC).", "single points in VASP, with any trials of other spin states, by r²SCAN+rVV10, rev-vdW-DF2, RPBE+D3(0) (2 atoms): 338 s on 8 vCPUs (AMD EPYC).", "single points in VASP, with any trials of other spin states, by r²SCAN+rVV10, HSE06+D3(BJ) (2 atoms): 290 s on 8 vCPUs (AMD EPYC).", "single points in VASP, with any trials of other spin states, by r²SCAN+rVV10 (2 atoms): 56 s on 8 vCPUs (AMD EPYC)."]}